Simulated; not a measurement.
{"formula": "In2Te3", "space_group": "Imm2", "property": "the band gap in the modified Becke–Johnson potential, a semilocal stand-in for a hybrid", "method": {"name": "the mBJ potential, starting from the crystal as relaxed in r²SCAN+rVV10", "program": "VASP 6.6.1", "run_in": "mBJ", "in_general": "Tran and Blaha's potential (2009) is made for gaps. It is self-consistent on the ground state's structure and magnetic order, without spin–orbit coupling. In our tests against measured gaps, it erred by 0.2 eV without bias for 29 common s–p semiconductors, where r²SCAN was 0.55 too low. mBJ averaged 0.7 too low for wide-gap insulators, 0.4 for empty d shells and 1.3 for copper(I). Open d shells can be far off. VASP gives the potential and its levels, and our own scripts find the band edges.", "caveats": ["The authors of mBJ fitted its two parameters to the measured band gaps of 23 solids, and this crystal may have been among them.", "The real crystal is zinc blende with a third of its In sites empty, at random or in a large superstructure. This is a small ordered model of it, in Imm2."]}, "values": {"band_gap_in_mBJ_in_eV": 0.77, "excess_of_the_least_direct_gap_over_the_band_gap_in_mBJ_in_eV": 0.05}, "structure": {"cell": {"a": 4.377, "b": 13.18, "c": 6.246}, "sites": [["In", "4d", 0, 0.16, 0], ["Te", "2a", 0, 0, 0.2784], ["Te", "4d", 0, 0.3502, 0.2086]], "relaxed_in": "r²SCAN+rVV10", "starting_structure": "a calculated one from the Materials Project"}, "notes_on_the_results": {"notes": ["Band gap in mBJ, by VASP, on the structure that r²SCAN+rVV10 gave: 0.77 eV, indirect, from the zone-boundary point k = (0, 1, 0) to Γ. The least direct gap is 0.82 eV, at Γ. Here k is in the reciprocal axes of the conventional cell.", "The potential's strength c, which follows from the cell's mean of |∇ρ|/ρ, is 1.22. Becke and Johnson's own potential has c = 1.", "Band gap in r²SCAN+rVV10 itself, by our DFT code in the ground state: 0.56 eV, indirect, from the zone-boundary point k = (0, 1, 0) to Γ."]}, "run_times": {"this_calculation": ["VASP, mBJ ground state and band-edge search (5 atoms, 120 k-points): 81 s on 16 vCPUs (AMD EPYC)."]}}